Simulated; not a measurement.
{"formula": "Cd3Mn2Te5", "space_group": "I-4m2", "property": "Bader charges", "method": {"name": "r²SCAN+rVV10, with Bader's analysis of the density", "program": "our DFT code", "known_error": "In our tests on over 100 crystals, our DFT code's and VASP's mean charges of an element differed by 0.01 e in the median, and by about 0.3 e at most, in perchlorates, where our DFT code's match a calculation with all the electrons."}, "notes": ["Sites are numbered by element in the order of the structure's list, and are given only where an element's atoms differ by 0.05 e or more.", "A Bader charge is not an oxidation state: in a salt it's usually smaller, and in an alloy it also counts how the atoms share the space.", "Our own script averages the atoms' charges, and gives any maximum of the density on a bond between two like atoms of a non-metal or metalloid to those atoms.", "The values leave out spin–orbit coupling.", "The remaining notes are on the crystal's structure and ground state.", "Without a U, the gap in r²SCAN+rVV10 of a compound with moments on an open d shell can be several times too narrow.", "With spin–orbit coupling a gap in r²SCAN+rVV10 is usually too narrow, so it needn't be nearer the real one than the gap without.", "r²SCAN+rVV10 can choose the wrong magnetic order, or give one to a crystal that really has none."], "caution": "The crystal's structure or ground state is in some doubt; see the notes after the results.", "structure": {"cell": {"a": 4.543, "c": 32.017}, "sites": [["Cd", "2a", 0, 0, 0], ["Cd", "4e", 0, 0, 0.1981], ["Mn", "4e", 0, 0, 0.401], ["Te", "2c", 0, 0.5, 0.25], ["Te", "4f", 0, 0.5, 0.0522], ["Te", "4f", 0, 0.5, 0.6459]], "relaxed_in": "r²SCAN+rVV10", "starting_structure": "a calculated one, made by putting other elements into a structure from the Materials Project or the Crystallography Open Database and relaxing it with the learned potential PET-OMat"}, "values": {"mean_charges_e": {"Cd": 0.61, "Mn": 0.97, "Te": -0.75}, "charges_of_unlike_sites_e": {"Te1": -0.6, "Te2": -0.79, "Te3": -0.79}, "mean_basin_volumes_Å3": {"Cd": 24.3, "Mn": 17.4, "Te": 44.5}}, "ground_state": {"method": "r²SCAN+rVV10", "program": "our DFT code", "energy_above_hull_meV_per_atom": 12, "magnetic_order": "antiferromagnetic"}, "notes_on_the_results": {"notes": ["The remaining notes are on the crystal's structure and ground state.", "The ground state's band edges weren't searched for again with spin–orbit coupling, so its gap with that may be too wide."]}, "run_times": {"this_property": ["Our DFT code, r²SCAN+rVV10 single point with Bader charges (20 atoms, 60 k-points, spin-polarised): 81 s on 16 vCPUs (Intel Xeon)."]}}